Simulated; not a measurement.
{"subject": "Segregation of Al in place of Si to the Σ5 (210)[001] symmetric tilt boundary of NiSi2 (fluorite)", "series": ["Guests in place of Si at the Σ5 (210)[001] symmetric tilt boundary of NiSi2 (fluorite), in which the guest changes", "Al in place of Si at the grain boundaries of NiSi2 (fluorite), in which the boundary changes"], "method": "Plane-wave PAW r²SCAN, at a cutoff of 480 eV, with no spin–orbit coupling, zero-point energy or entropy. The periodic cell has 252 sites and one guest for every 1.30 nm² of the boundary, 10.8 Å from its images. Its size is fixed, and its second boundary, whose atoms are held, is 12.9 Å away. The learned potential PET-MAD proposed forms at the boundary from 115 starts. r²SCAN relaxed 11 of those forms, mostly the likeliest to be lowest. The perfect crystal, in a cell of 96 sites, was searched likewise. Throughout, the perfect crystal included, the guest replaces one Si atom. It may prefer another sort of site, which isn't compared here. A guest beside a vacancy wasn't tried, and a large one may lie lower there. Relaxations ran to 0.015 eV/Å, looser than the program's default, on 3 k-points with a Gaussian smearing of 0.25 eV. Each energy is a single point on 19 k-points, at a smearing of 0.15 eV, with a search for lower electronic states, extrapolated to no smearing. In those the program solves a few k-points and interpolates to the rest, which isn't its default, and the search's trials take a coarser mesh. The other cells' meshes are about as dense. The other methods are such single points on r²SCAN's lowest structures, scaled to their own volume of NiSi2: PBEsol (360 eV, lengths × 1.0007) and RPBE (360 eV, lengths × 1.0174). Neighbours are an element's atoms up to 1.25 times as far as its nearest. A segregation energy is a form's energy less that of the guest's lowest form in the perfect crystal, so a negative one means that the boundary binds it. Whether the guest would dissolve or precipitate isn't tested.", "known_errors": "In our tests on 6 cases in conducting compounds, twice the area moved the lowest segregation energy by 0.03 eV on average (3% of the mean size, and at most 0.05 eV), and the change in the work of separation by 0.02 eV on average (2% of the mean size, and at most 0.03 eV). Harder searches on other potentials found a form over 0.05 eV lower, in the bulk or at the boundary, in 1 of 20 random cases, and on the faces in 1 of 20. The wider cells were of NiAl, RuAl and TiN, the searches were in those, ZrN and TaN, and neither had a silicide or an antisite. ", "lab_check": "Too few measurements could be compared to pass or fail our segregation energies in conducting compounds. Against the only one, a loosely measured free energy in NiAl, r²SCAN bound the guest too strongly, by 438% of the measured size.", "clean_boundary": {"method": "r²SCAN", "crystal": "fluorite", "sigma": 5, "disorientation_deg": 36.87, "energy_J_m2": 0.953, "excess_volume_A": 0.22, "roomiest_hole_radius_A": 2.45, "roomiest_hole_radius_in_the_bulk_A": 2.33, "repeat_in_coincidence_cells": 2, "found_by": "A search of 6,243 trials on interatomic potentials, ranked by the learned PET-MAD, varied the grains' slide, the boundary's number of atoms and its repeat, at the crystal's composition. r²SCAN relaxed the lowest candidates, and this is the lowest of those that ended soundly, or the simplest that ties with it. Another form lies within 3% of its energy."}, "in_the_perfect_crystal": [{"form": "in place of Si", "r²SCAN": {"site_without_the_guest": {"neighbours": "4 Ni at a mean 2.33 Å and 6 Si at a mean 2.69 Å", "Voronoi_volume_A3": 14.0}, "guest_to_neighbours_A": {"Ni": [2.39, 2.39, 2.39, 2.39], "Si": [2.68, 2.68, 2.68, 2.68, 2.68, 2.68]}, "guest_Voronoi_volume_A3": 14.3, "largest_move_of_the_host_A": 0.06, "guest_Bader_charge_e": 2.2}}], "at_the_boundary": [{"form": "in place of Si, 2.3 Å from the plane", "such_places_per_nm2": 1.54, "r²SCAN": {"site_without_the_guest": {"neighbours": "4 Ni at a mean 2.41 Å and 6 Si at a mean 2.68 Å", "Voronoi_volume_A3": 14.3}, "guest_to_neighbours_A": {"Ni": [2.39, 2.41, 2.42, 2.65], "Si": [2.56, 2.62, 2.64, 2.74, 2.74, 2.77]}, "guest_Voronoi_volume_A3": 14.7, "largest_move_of_the_host_A": 0.08, "guest_Bader_charge_e": 2.13, "segregation_energy_eV": 0.04}}, {"form": "in place of Si, 2.4 Å from the plane", "such_places_per_nm2": 1.54, "r²SCAN": {"site_without_the_guest": {"neighbours": "4 Ni at a mean 2.38 Å and 6 Si at a mean 2.68 Å", "Voronoi_volume_A3": 14.1}, "guest_to_neighbours_A": {"Ni": [2.39, 2.39, 2.41, 2.58], "Si": [2.56, 2.59, 2.65, 2.71, 2.74, 2.77]}, "guest_Voronoi_volume_A3": 14.4, "largest_move_of_the_host_A": 0.08, "guest_Bader_charge_e": 2.16, "segregation_energy_eV": 0.1}}, {"form": "in place of Si, 2.0 Å from the plane", "such_places_per_nm2": 1.54, "r²SCAN": {"site_without_the_guest": {"neighbours": "4 Ni at a mean 2.37 Å and 6 Si at a mean 2.67 Å", "Voronoi_volume_A3": 13.9}, "guest_to_neighbours_A": {"Ni": [2.38, 2.39, 2.42, 2.56], "Si": [2.55, 2.56, 2.65, 2.7, 2.72, 2.77]}, "guest_Voronoi_volume_A3": 14.3, "largest_move_of_the_host_A": 0.08, "guest_Bader_charge_e": 2.18, "segregation_energy_eV": 0.16}}, {"form": "in place of Si, 1.9 Å from the plane", "such_places_per_nm2": 1.54, "r²SCAN": {"site_without_the_guest": {"neighbours": "4 Ni at a mean 2.44 Å and 5 Si at a mean 2.70 Å", "Voronoi_volume_A3": 15.3}, "guest_to_neighbours_A": {"Ni": [2.36, 2.43, 2.52, 2.73], "Si": [2.59, 2.61, 2.72, 2.79, 2.98, 3.1, 3.18]}, "guest_Voronoi_volume_A3": 15.8, "largest_move_of_the_host_A": 0.12, "guest_Bader_charge_e": 2.0, "segregation_energy_eV": 0.17}}, {"form": "in place of Si, 1.9 Å from the plane", "such_places_per_nm2": 1.54, "r²SCAN": {"site_without_the_guest": {"neighbours": "4 Ni at a mean 2.38 Å and 6 Si at a mean 2.77 Å", "Voronoi_volume_A3": 14.9}, "guest_to_neighbours_A": {"Ni": [2.38, 2.45, 2.47, 2.53], "Si": [2.57, 2.65, 2.67, 2.77, 2.85, 3.06]}, "guest_Voronoi_volume_A3": 15.4, "largest_move_of_the_host_A": 0.13, "guest_Bader_charge_e": 2.06, "segregation_energy_eV": 0.19}}, {"form": "in place of Si, 1.9 Å from the plane", "such_places_per_nm2": 1.54, "r²SCAN": {"site_without_the_guest": {"neighbours": "4 Ni at a mean 2.41 Å and 6 Si at a mean 2.69 Å", "Voronoi_volume_A3": 14.2}, "guest_to_neighbours_A": {"Ni": [2.32, 2.42, 2.44, 2.66], "Si": [2.53, 2.58, 2.69, 2.76, 2.77, 2.78]}, "guest_Voronoi_volume_A3": 14.6, "largest_move_of_the_host_A": 0.12, "guest_Bader_charge_e": 2.12, "segregation_energy_eV": 0.21}}, {"form": "in place of Si, 3.3 Å from the plane (the tightest site)", "such_places_per_nm2": 1.54, "r²SCAN": {"site_without_the_guest": {"neighbours": "4 Ni at a mean 2.31 Å and 6 Si at a mean 2.69 Å", "Voronoi_volume_A3": 13.8}, "guest_to_neighbours_A": {"Ni": [2.3, 2.39, 2.41, 2.42], "Si": [2.62, 2.66, 2.67, 2.68, 2.69, 2.77]}, "guest_Voronoi_volume_A3": 14.2, "largest_move_of_the_host_A": 0.1, "guest_Bader_charge_e": 2.2, "segregation_energy_eV": 0.23}}, {"form": "in place of Si, 0.5 Å from the plane (the roomiest site)", "such_places_per_nm2": 1.54, "r²SCAN": {"site_without_the_guest": {"neighbours": "1 Ni at a mean 2.24 Å and 4 Si at a mean 2.42 Å", "Voronoi_volume_A3": 16.6}, "guest_to_neighbours_A": {"Ni": [2.27], "Si": [2.46, 2.52, 2.54, 2.7, 2.91, 3.03]}, "guest_Voronoi_volume_A3": 17.1, "largest_move_of_the_host_A": 0.18, "guest_Bader_charge_e": 1.95, "segregation_energy_eV": 0.69}}], "lowest_form": {"segregation_energy_eV": {"r²SCAN": 0.04, "PBEsol": 0.03, "RPBE": 0.01}, "agreement": "In r²SCAN, PBEsol and RPBE the value is within 0.05 eV of zero."}, "cohesion": {"method": "The cell is parted at the weakest cut that was found for the clean boundary (others may be as weak) by 13 Å of vacuum, with a dipole correction, and relaxed. The change in the work of separation is the guest's energy on the faces less that in its lowest form at the boundary (Rice and Wang's measure), so a positive one strengthens it and a negative one embrittles it. This is ideal brittle parting, with no plasticity, and it matters only as far as the guest gathers there. r²SCAN relaxed 12 of the potential's forms on the faces.", "lab_check": "Too few measurements could be compared to pass or fail our changes to cohesion in conducting compounds. r²SCAN had the right sign for 0 of 2 guests that mechanical tests find to strengthen NiAl's boundaries, or for 2 of 2 with the guest left where the cut finds it. No other compound was checked.", "with_the_guest_in_its_lowest_form_on_or_just_under_either_face": {"form": "in place of Si, 2.0 Å beneath the outermost plane of a face that ends in Si, though open to the vacuum", "r²SCAN": {"site_without_the_guest": {"neighbours": "3 Ni at a mean 2.37 Å and 5 Si at a mean 2.69 Å"}, "guest_to_neighbours_A": {"Ni": [2.44, 2.45, 2.48], "Si": [2.6, 2.63, 2.73, 2.81, 2.85]}, "largest_move_of_the_host_A": 0.15, "guest_Bader_charge_e": 1.87, "change_in_work_function_eV": -0.01, "segregation_energy_eV": 0.43}, "change_in_work_of_separation_eV_per_guest": {"r²SCAN": 0.38, "PBEsol": 0.29, "RPBE": 0.33}, "at_this_coverage": {"r²SCAN": {"J_m2": 0.05, "percent_of_the_clean_work": 2.2}}, "agreement": "The methods agree on the sign. In r²SCAN, PBEsol and RPBE it raises the work of separation of the boundary. They span 0.09 eV, or 24% of the largest."}, "with_the_guest_left_where_that_cut_finds_it": "the same form"}, "structure": {"about": "The lowest form at the boundary, relaxed in r²SCAN, in Å, from the guest outwards. The boundary is normal to z.", "cell": [[10.772, 0.0, 0.0], [5.386, 12.044, 0.0], [0.0, 0.0, 25.739]], "atoms": "Al 0.00 0.00 0.00; Ni -1.33 0.58 1.90; Ni 1.47 1.86 -0.41; Ni 1.39 -1.85 0.72; Si -0.24 -2.34 -1.01; Si 0.00 1.39 -2.22; Si -2.64 -0.20 0.02; Ni -1.32 -0.55 -2.23; Si 0.02 2.40 1.32; Si 2.74 -0.04 0.05; Si 0.03 -1.19 2.50; Ni -2.64 -2.38 -0.94; Si -2.65 1.36 -2.18; Si 2.89 1.32 -2.15; Si 2.86 -2.33 -1.04; Si -2.65 2.40 1.38; Si 0.18 3.72 -1.05; Si 2.68 -1.19 2.53; Si 0.05 -3.63 1.38; Si 2.70 2.42 1.43; Si -0.02 1.21 3.70; Si -2.68 -1.17 2.58; Si 1.31 -2.66 -2.82; Si 0.02 -0.16 -4.24; Ni -3.92 1.67 -0.32; Ni -1.34 4.22 0.70; Ni 4.03 0.58 1.89; Ni 1.49 1.66 -3.92; Ni -1.21 -4.36 -0.32; Ni -1.32 -2.98 3.17; Ni 1.34 -0.57 4.33; Ni -4.10 -1.81 0.92; Si -1.39 3.35 -2.80; Ni 1.30 3.05 3.19; Si -2.65 -3.58 1.29; Ni 4.20 -0.66 -1.90; Si -2.51 -2.36 -3.21; Si 2.68 1.22 3.70; Si -2.68 1.22 3.70; Si 2.74 -3.62 1.35; Si 2.99 3.64 -1.03; Si -2.95 3.70 -1.02; Si -2.62 -0.07 -4.28; Si 2.80 -0.21 -4.24; Si 0.05 -4.64 -2.19; Si -5.37 -0.05 0.11; Si -0.02 4.83 2.52; Ni 1.41 -1.90 -4.92; Si 0.00 -2.36 4.97; Si 2.54 3.64 -3.34; Si -2.73 -4.52 -2.03; Si -5.10 -2.41 -1.02; Si 2.69 -4.64 -2.21; Ni 4.00 4.22 0.91; Si 5.33 1.50 -2.04; Ni -4.11 1.67 -3.92; Ni 1.51 5.39 -1.95; Ni -1.34 1.83 5.48; Ni 4.01 -2.98 3.21; Ni 1.41 -5.47 1.84; Ni -4.02 3.05 3.18; Ni -4.03 -0.54 4.38; Si 0.07 5.98 0.04; Si 0.07 2.35 -5.54; Ni -1.42 -4.35 -3.92; Si -2.66 4.81 2.52; Si 0.03 -4.81 3.67; Si 5.42 2.44 1.29; Si 2.68 -2.35 4.96; Si -2.68 -2.35 4.97; Si -5.41 -1.17 2.60; Si 2.68 4.85 2.59; Si 0.01 0.05 6.13; Si -0.01 3.67 4.96; Ni -1.31 0.53 -6.10; Ni -1.29 4.12 -4.91; Si 2.72 5.98 0.11; Si -2.69 6.00 0.00; Si -2.67 2.38 -5.53; Si -2.69 -4.78 3.68; Ni 5.44 3.65 -0.95; Ni -4.01 -1.86 -4.94; Si 0.02 -3.64 -5.54; Si 2.69 -4.82 3.69; Si -5.39 -3.61 1.43; Si 5.39 1.24 3.69; Si 2.68 0.07 6.12; Si 2.75 2.34 -5.64; Si 2.69 3.70 4.94; Si -2.70 3.66 4.98; Si -2.71 0.08 6.19; Si 0.05 -1.26 -6.68; Si 5.32 -0.10 -4.27; Si -5.55 -2.39 -3.33; Ni 1.35 -4.19 5.46; Ni 4.03 1.86 5.45; Ni -4.04 -5.44 1.88; Ni -1.35 5.45 4.33; Ni -1.34 -1.71 6.77; Si 0.12 5.81 -4.23; Si 2.76 -3.68 -5.54; Si -2.68 -3.65 -5.62; Si -5.20 -4.69 -2.15; Si -2.67 -1.23 -6.74; Si 2.71 -1.29 -6.72; Ni 4.07 0.51 -6.15; Si 5.56 3.67 -3.22; Ni 4.07 4.17 -4.95; Si 0.03 2.47 7.25; Si -5.38 -2.33 4.95; Si 5.41 4.85 2.57; Si -2.68 5.86 -4.24; Si 2.64 5.92 -4.27; Ni -6.65 -4.23 -0.40; Ni -4.04 -4.16 5.45; Si 5.47 5.81 -0.02; Si 0.02 1.17 -7.90; Ni 4.04 -1.69 6.73; Ni 1.36 0.68 7.93; Ni -1.31 -3.01 -7.40; Ni 4.06 5.49 4.36; Si -5.38 -4.80 3.70; Si 2.68 2.51 7.23; Ni 1.36 4.33 6.72; Ni 1.39 2.98 -7.42; Si 0.02 -3.56 7.33; Si 5.40 2.38 -5.62; Si -2.68 2.46 7.34; Si 5.40 0.11 6.16; Si 5.40 3.68 4.97; Si 0.02 4.73 -6.71; Ni 1.39 -5.49 -6.10; Si -2.65 1.18 -7.89; Si 2.73 1.15 -7.93; Si 2.72 -3.56 7.25; Si -2.71 -3.53 7.33; Si -0.02 -5.94 6.19; Si -5.33 -3.69 -5.64; Si -2.64 4.76 -6.68; Ni 1.36 -0.64 -8.51; Si -0.03 -1.11 8.58; Si -5.34 -1.25 -6.75; Si 2.74 4.77 -6.75; Ni -6.60 -4.37 -3.92; Ni -4.00 3.01 -7.41; Si -2.67 -5.91 6.16; Ni -4.06 0.72 7.96; Si 2.71 -5.97 6.13; Ni 6.75 5.49 -2.21; Si -2.66 -1.02 8.63; Si 2.80 -1.08 8.61; Si 5.46 5.96 -4.29; Ni -4.01 -5.52 -6.15; Si 0.04 -4.84 -7.89; Si 5.36 2.50 7.33; Ni -4.00 -0.62 -8.54; Si 0.00 -2.39 -9.19; Ni 1.46 -2.85 8.95; Ni -1.24 3.17 8.95; Si -2.64 -4.85 -7.91; Ni -1.37 -5.30 7.96; Si 2.71 -4.86 -7.90; Si 5.44 1.17 -7.91; Si -5.40 -3.52 7.23; Si -0.14 1.18 9.65; Si -2.65 -2.39 -9.18; Si 0.03 3.60 -9.18; Si 2.72 -2.42 -9.18; Si 5.42 4.79 -6.74; Si 0.10 4.94 8.61; Ni -1.34 1.80 -9.69; Si 2.90 1.21 9.54; Si -5.39 -5.95 6.12; Ni -1.33 5.38 -8.51; Si 2.74 3.61 -9.17; Si -2.69 3.63 -9.19; Si -2.73 4.91 8.58; Si -5.46 -0.97 8.64; Ni -4.13 -2.84 8.96; Ni 3.95 3.18 8.96; Si 0.01 -0.01 -10.30; Si 2.62 5.05 8.64; Ni -6.68 -3.04 -7.42; Ni 6.73 4.31 6.77; Si 2.75 -0.01 -10.27; Ni 1.35 -4.23 -9.69; Ni 4.12 1.79 -9.68; Si -2.69 0.02 -10.35; Si -5.35 -4.88 -7.93; Ni -1.33 -0.65 10.65; Si -5.34 -2.41 -9.17; Ni 4.08 5.41 -8.54; Si -3.95 1.47 10.07; Si -0.01 -2.55 10.68; Si 2.55 -4.84 9.65; Si -1.26 -4.55 10.07; Ni -1.37 -1.74 -11.03; Si 5.43 3.64 -9.18; Ni -3.96 -4.23 -9.68; Si -2.65 -2.57 10.66; Si 0.08 3.34 10.84; Si 5.42 5.01 8.63; Si 2.78 -2.68 10.84; Si -2.70 3.47 10.68; Si 2.55 3.52 10.72; Si -5.33 0.00 -10.34; Ni 3.91 -0.53 10.97; Ni -6.72 -5.34 7.93; Si 0.00 2.41 -11.58; Ni 4.08 -1.77 -10.98; Ni 1.39 4.25 -10.98; Si -5.18 -4.82 9.54; Si 0.05 6.01 -10.27; Si 0.00 -6.00 -10.35; Ni -0.02 1.20 11.92; Si 2.74 2.43 -11.44; Si -0.01 -3.58 -11.49; Si -2.71 2.44 -11.49; Ni 1.44 0.63 -11.96; Si -2.40 1.13 11.86; Si 2.44 1.23 11.85; Si -2.68 6.01 -10.30; Si 2.75 6.02 -10.34; Si -5.53 -2.50 10.72; Ni 1.21 5.49 10.97; Si -2.68 -3.60 -11.53; Si 2.69 -3.62 -11.58; Si 5.43 3.46 10.66; Ni -4.01 0.62 -12.16; Si 0.29 -4.89 11.86; Si -0.04 -0.97 12.85; Ni 1.25 -2.85 12.55; Si 5.40 2.42 -11.53; Si 5.25 1.14 11.82; Ni -1.45 3.17 12.55; Si 2.70 -1.14 -12.75; Si -2.83 -4.88 11.82; Si -5.34 -3.59 -11.44; Ni 2.67 -4.82 11.92; Si -2.66 -1.17 12.87; Ni -1.32 -5.40 -12.16; Ni 4.00 3.04 12.48; Ni -4.08 -2.98 12.48; Ni 6.71 4.28 -11.03; Si 0.01 4.88 -12.75; Ni 6.75 5.38 10.65; Si -5.42 -1.14 -12.82; Si -5.64 -4.79 11.85; Si 2.66 4.88 -12.82; Si -2.73 5.05 12.85; Ni -6.64 -5.39 -11.96; Si 5.42 4.85 12.87"}, "run_times": ["relaxations with the learned potential PET-MAD, which propose the guest's sites, 3 runs (96 to 252 atoms): 80 to 1,251 s each on 16 vCPUs (AMD EPYC, Intel Xeon).", "r²SCAN relaxation, 2 runs (96 atoms): 52 to 133 s each on 8 vCPUs (AMD EPYC, Intel Xeon).", "r²SCAN single point, with a search for lower electronic states, in the DFT code, 2 runs (96 atoms): 416 to 661 s each on 8 vCPUs (AMD EPYC).", "PBEsol stresses of the perfect crystal, for its lattice, in the DFT code (3 atoms): 6 s on 16 vCPUs (AMD EPYC).", "PBEsol single point, with a search for lower electronic states, in the DFT code, 2 runs (96 atoms): 155 to 628 s each on 8 vCPUs (AMD EPYC, Intel Xeon).", "RPBE stresses of the perfect crystal, for its lattice, in the DFT code (3 atoms): 6 s on 16 vCPUs (AMD EPYC).", "RPBE single point, with a search for lower electronic states, in the DFT code, 2 runs (96 atoms): 210 to 228 s each on 8 vCPUs (AMD EPYC, Intel Xeon).", "r²SCAN relaxation, 2 runs (252 atoms): 16 to 18 s each on one H200.", "r²SCAN relaxation, 23 runs (252 atoms): 107 to 886 s each on 16 vCPUs (AMD EPYC, Intel Xeon, Intel Xeon 6975P-C, Intel Xeon Platinum 8259CL).", "r²SCAN single point, with a search for lower electronic states, in the DFT code, 2 runs (252 atoms): 54 to 87 s each on one H200.", "r²SCAN single point, with a search for lower electronic states, in the DFT code, 8 runs (252 atoms): 663 to 1,813 s each on 32 vCPUs (AMD EPYC, AMD EPYC 9755, Intel Xeon).", "PBEsol single point, with a search for lower electronic states, in the DFT code (252 atoms): 1,155 s on 16 vCPUs (Intel Xeon).", "PBEsol single point, with a search for lower electronic states, in the DFT code, 2 runs (252 atoms): 28 to 39 s each on one H200.", "RPBE single point, with a search for lower electronic states, in the DFT code (252 atoms): 2,144 s on 16 vCPUs (Intel Xeon).", "RPBE single point, with a search for lower electronic states, in the DFT code, 2 runs (252 atoms): 31 to 40 s each on one H100.", "r²SCAN relaxation, 6 runs (252 atoms): 16 to 23 s each on one H100.", "r²SCAN single point, with a search for lower electronic states, in the DFT code, 2 runs (252 atoms): 87 s each on one H100.", "PBEsol single point, with a search for lower electronic states, in the DFT code (252 atoms): 39 s on one H100.", "RPBE single point, with a search for lower electronic states, in the DFT code (252 atoms): 37 s on one H200."]}